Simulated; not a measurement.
{"material": "amorphous SiO₂/largely crystalline HfO₂ with an oxide layer of 75% Ce and 25% Gd", "family": "dipole layers between amorphous silica and largely crystalline hafnia", "design": {"dopant": "Ce", "codopant": "Gd", "share": 25}, "added_cations_1e14_per_cm2": {"Ce": 5.44, "Gd": 1.81}, "method": "Learned potentials made this structure. NEP89 quenched the two films, and PET-MAD relaxed them, and then, with every mass set to 25 u, melted the middle of the stack at 5000 K, held it at 3200 K for 4.5 ps, cooled it to 1400 K in 9 ps and then to 100 K, and relaxed it. r²SCAN in VASP at 420 eV (PAW, Γ point, dipole correction) then relaxed it for up to 12 steps, towards 0.12 eV/Å. Atoms tagged 0 stayed where the potentials put them, and those tagged 2 moved as one body. A threshold shift is the vacuum step of a blank, which is the same stack with a layer of HfO₂, less this stack's. The learned potential is poor for open 4f shells, so it melted Y in place of Gd, and only the DFT relaxation tells the two apart. There Gd is trivalent, with its 4f electrons held in the core, so their levels are left out of the gap. Our DFT code has no PAW file of Eu, Gd or Yb with 4f in the core, so VASP calculated these cells. The undoped ones are our DFT code's.", "check_against_measurements": "This method missed its check: for six elements, differences between mean shifts were 0.32 V off, where 0.25 was allowed and predicting no change gives 0.44. That supports a large change's direction, and not its size. The other quantities are unchecked. No measured shift was compared for Ce. Measured with Gd alone, in other stacks: about −0.35 V from a cap of unknown dose, though +0.11 V without the gate's silicon overlayer (Caraveo-Frescas et al., Applied Physics Letters, 2012).", "limits": "There is no silicon channel, gate metal or fixed charge, and the layer was put at the interface by hand. The potentials have no explicit long-range electrostatics. PET-MAD's energies favour large dipoles more than r²SCAN's do, so it probably exaggerates differences between layers. The slab's free faces can set its gap. The melt's height is fixed by an assumed volume for each oxide, which the added thickness mostly repeats.", "note": "This is one small glass. Its step scatters from glass to glass by 0.6 to 1.2 V, depending on the layer, so only the mean of many is a prediction. A state's shares are of its weight inside VASP's PAW spheres, and another division would give other shares.", "zero_of_the_shifts": "The blank only adds HfO₂ to HfO₂, which should shift nothing, yet its vacuum step lies 0.26 ± 0.05 V from that of the stack with no layer, for an unknown cause. So the zero of these shifts is unsure by about that much, and those from the blank were mostly more negative than the measured ones.", "threshold_shift_of_all_cells_V": {"mean": -0.508, "standard_error": 0.065, "cells": 121, "mean_from_the_stack_with_no_layer": -0.233}, "r2SCAN": {"vacuum_step_hafnia_less_silica_eV": -1.818, "slab_gap_eV": 1.305, "highest_filled_state_shares": {"Si": 0.0, "O": 0.94, "Hf": 0.04, "Ce": 0.02, "Gd": 0.0}, "lowest_empty_state_shares": {"Si": 0.0, "O": 0.02, "Hf": 0.0, "Ce": 0.97, "Gd": 0.0}, "threshold_shift_V": 0.445, "largest_force_left_eV_per_angstrom": 0.333, "dopants": {"Ce": {"effective_coordination_number": 4.8, "oxygen_bond_angstrom": 2.226, "share_of_its_oxygens_on_Si": 0.46, "share_of_its_oxygens_on_Hf": 0.5}, "Gd": {"effective_coordination_number": 5.08, "oxygen_bond_angstrom": 2.294, "share_of_its_oxygens_on_Si": 0.1, "share_of_its_oxygens_on_Hf": 0.8}}, "Si_O_Si_bridges": 42, "oxygens_on_one_Si": 13, "O_O_bonds": 0}, "structure_from_the_learned_potentials": {"cell_angstrom": [10.5, 10.5, 29.0], "elements": "Si Si Si O Si O Si O O O O Si Si Si Si O O Si O Si Si O O Si O Si O O Si O O Si O Si O Si Si O Si Si Si O O O O O O O O Si O O O O Si O O O O O O O O O O O O O O O O O O Hf Hf O O O O O O O O O Hf O O O O O O O O Hf O O O Hf O Hf O O Hf O Hf Hf Hf O O O Hf O O Hf Hf O O Hf O O Hf Hf O O O Hf Hf O O Hf Hf O Hf O O O O Hf Hf O O Hf O O O Ce O O Ce Ce O O O O O O O O O Gd O Ce O Ce O Ce Gd", "tags": "10111100011101110101110110100110100001000111000001010100100100000101011121111211211122212221211122121122112222222211222211212111121121211212122111111111111111111111111", "positions_angstrom": [[4.39, 10.38, 17.013], [4.583, 10.281, 6.015], [2.693, 6.3, 11.259], [1.77, 2.854, 12.93], [9.55, 8.843, 11.867], [8.358, 3.754, 9.975], [7.96, 3.932, 8.401], [3.571, 0.845, 5.258], [2.392, 4.998, 7.52], [8.212, 2.542, 15.365], [5.842, 6.716, 9.614], [5.636, 5.9, 11.088], [2.43, 1.911, 5.774], [4.24, 0.492, 11.299], [4.476, 3.108, 10.276], [3.37, 0.598, 9.882], [4.439, 0.126, 7.618], [1.601, 3.504, 11.47], [9.932, 1.533, 7.274], [9.138, 2.482, 10.708], [6.254, 10.108, 14.68], [4.167, 6.064, 11.948], [4.771, 2.489, 8.796], [6.472, 8.881, 11.996], [2.854, 3.245, 10.473], [3.667, 1.329, 8.42], [3.048, 6.383, 9.678], [2.744, 3.464, 5.346], [8.448, 7.494, 6.572], [9.654, 7.383, 12.648], [2.057, 7.635, 11.879], [3.612, 7.319, 6.302], [8.47, 2.513, 12.165], [7.721, 10.218, 5.834], [0.664, 5.128, 5.654], [2.115, 6.365, 8.351], [6.062, 6.389, 8.041], [10.192, 2.013, 17.594], [2.249, 4.91, 5.895], [8.604, 1.15, 8.127], [9.87, 1.815, 5.67], [4.984, 1.995, 11.386], [10.083, 8.646, 10.316], [8.802, 6.4, 10.139], [9.361, 3.34, 5.332], [0.924, 1.578, 5.205], [7.606, 2.42, 7.942], [9.434, 7.773, 7.85], [8.337, 8.736, 5.532], [9.848, 7.346, 9.35], [4.711, 6.505, 7.181], [3.37, 9.46, 17.878], [7.852, 10.403, 7.446], [10.488, 9.71, 12.866], [9.651, 4.77, 6.076], [9.295, 4.494, 7.649], [0.666, 6.46, 9.039], [6.132, 10.405, 5.489], [3.072, 6.178, 5.246], [0.189, 3.004, 10.822], [4.128, 8.732, 5.716], [7.008, 7.414, 7.266], [8.808, 6.131, 5.742], [6.715, 4.896, 8.03], [2.352, 7.602, 7.312], [7.515, 9.913, 15.669], [8.712, 0.802, 5.09], [6.42, 0.929, 13.81], [2.51, 1.845, 7.402], [9.003, 1.173, 9.723], [6.36, 7.273, 11.882], [1.561, 5.141, 11.613], [8.656, 1.818, 23.836], [0.246, 7.174, 19.263], [9.357, 0.11, 19.523], [3.409, 4.914, 17.958], [7.57, 1.368, 19.585], [8.626, 3.569, 21.882], [3.695, 5.454, 15.519], [6.209, 4.521, 15.555], [0.971, 8.804, 23.91], [1.997, 8.092, 19.935], [10.262, 5.424, 20.115], [3.517, 7.847, 14.332], [4.78, 5.306, 22.366], [8.659, 8.81, 23.846], [8.623, 0.057, 21.89], [8.717, 7.205, 18.398], [5.9, 3.559, 22.07], [3.41, 1.81, 23.848], [8.629, 7.068, 21.88], [10.015, 1.924, 20.277], [0.656, 7.062, 22.08], [10.13, 3.584, 18.996], [5.171, 1.967, 20.353], [10.401, 4.744, 17.204], [3.411, 8.801, 23.836], [7.37, 7.059, 23.462], [5.332, 3.351, 18.276], [10.036, 5.314, 22.367], [2.257, 3.262, 16.189], [5.221, 4.477, 10.312], [7.364, 3.564, 23.462], [3.377, 7.04, 21.888], [7.484, 7.031, 20.002], [6.03, 0.095, 19.822], [10.036, 8.809, 22.379], [3.37, 0.063, 21.891], [3.371, 3.55, 21.882], [3.409, 5.297, 23.842], [10.036, 1.812, 22.374], [0.969, 1.812, 23.904], [0.966, 5.312, 23.9], [7.367, 0.061, 23.47], [1.722, 5.308, 16.488], [7.444, 9.207, 19.771], [0.648, 3.562, 22.084], [2.121, 0.057, 23.479], [6.22, 8.807, 23.894], [0.649, 0.059, 22.096], [3.589, 3.45, 19.529], [7.309, 8.624, 17.398], [6.215, 5.31, 23.891], [3.337, 0.311, 12.626], [8.656, 5.318, 23.833], [6.79, 3.325, 19.698], [4.486, 3.777, 16.333], [8.941, 9.93, 17.678], [5.975, 7.342, 18.674], [2.119, 7.054, 23.473], [1.698, 1.602, 17.573], [9.972, 8.784, 20.283], [4.779, 1.811, 22.372], [8.191, 3.761, 18.356], [6.217, 1.817, 23.895], [1.609, 6.814, 17.859], [6.61, 7.39, 16.01], [4.787, 8.805, 22.369], [2.609, 10.022, 19.814], [5.895, 0.06, 22.085], [8.646, 4.848, 13.997], [2.12, 3.558, 23.471], [5.902, 7.056, 22.071], [4.389, 5.201, 20.286], [0.911, 0.046, 18.862], [5.159, 6.718, 14.466], [1.172, 0.68, 15.73], [3.762, 1.356, 16.761], [1.384, 8.102, 13.787], [2.752, 1.602, 14.324], [6.15, 8.897, 13.614], [1.025, 6.476, 15.014], [7.078, 5.195, 20.306], [5.391, 9.819, 11.226], [7.995, 9.361, 11.755], [3.102, 1.38, 19.212], [4.833, 9.977, 15.498], [6.601, 4.971, 12.22], [1.647, 3.319, 18.919], [9.37, 0.801, 15.954], [5.829, 10.228, 17.831], [3.785, 6.952, 19.077], [4.517, 2.78, 14.534], [8.806, 5.442, 12.073], [4.573, 9.112, 20.263], [6.831, 2.99, 13.657], [8.381, 4.56, 16.221]]}, "structure_after_r2SCAN": {"cell_angstrom": [10.5, 10.5, 29.0], "elements": "Si Si Si O Si O Si O O O O Si Si Si Si O O Si O Si Si O O Si O Si O O Si O O Si O Si O Si Si O Si Si Si O O O O O O O O Si O O O O Si O O O O O O O O O O O O O O O O O O Hf Hf O O O O O O O O O Hf O O O O O O O O Hf O O O Hf O Hf O O Hf O Hf Hf Hf O O O Hf O O Hf Hf O O Hf O O Hf Hf O O O Hf Hf O O Hf Hf O Hf O O O O Hf Hf O O Hf O O O Ce O O Ce Ce O O O O O O O O O Gd O Ce O Ce O Ce Gd", "tags": "10111100011101110101110110100110100001000111000001010100100100000101011121111211211122212221211122121122112222222211222211212111121121211212122111111111111111111111111", "positions_angstrom": [[4.628, 10.858, 16.751], [4.583, 10.281, 6.015], [2.751, 6.391, 11.214], [1.868, 2.985, 12.753], [9.595, 9.033, 11.67], [8.355, 3.805, 9.976], [7.96, 3.932, 8.401], [3.571, 0.845, 5.258], [2.392, 4.998, 7.52], [8.138, 3.019, 15.295], [5.861, 6.731, 9.603], [5.701, 5.988, 11.084], [2.43, 1.911, 5.774], [4.108, 0.551, 11.245], [4.456, 3.208, 10.234], [3.239, 0.628, 9.847], [4.439, 0.126, 7.618], [1.631, 3.662, 11.319], [9.932, 1.533, 7.274], [9.181, 2.562, 10.692], [6.399, 10.533, 14.437], [4.193, 6.058, 11.926], [4.771, 2.489, 8.796], [6.506, 9.125, 11.794], [2.846, 3.498, 10.271], [3.667, 1.329, 8.42], [3.103, 6.372, 9.634], [2.744, 3.464, 5.346], [8.448, 7.494, 6.572], [9.693, 7.631, 12.518], [2.156, 7.799, 11.677], [3.612, 7.319, 6.302], [8.631, 2.624, 12.196], [7.721, 10.218, 5.834], [0.664, 5.128, 5.654], [2.115, 6.365, 8.351], [6.062, 6.389, 8.041], [10.414, 2.584, 17.318], [2.249, 4.91, 5.895], [8.604, 1.15, 8.127], [9.87, 1.815, 5.67], [4.678, 2.095, 11.431], [10.198, 8.76, 10.167], [8.81, 6.539, 10.128], [9.361, 3.34, 5.332], [0.924, 1.578, 5.205], [7.606, 2.42, 7.942], [9.434, 7.773, 7.85], [8.337, 8.736, 5.532], [9.901, 7.41, 9.316], [4.711, 6.505, 7.181], [3.596, 9.992, 17.644], [7.852, 10.403, 7.446], [10.526, 10.02, 12.56], [9.651, 4.77, 6.076], [9.295, 4.494, 7.649], [0.68, 6.454, 9.067], [6.132, 10.405, 5.489], [3.072, 6.178, 5.246], [0.215, 3.165, 10.71], [4.128, 8.732, 5.716], [7.008, 7.414, 7.266], [8.808, 6.131, 5.742], [6.715, 4.896, 8.03], [2.352, 7.602, 7.312], [7.706, 10.465, 15.381], [8.712, 0.802, 5.09], [6.238, 1.376, 13.631], [2.51, 1.845, 7.402], [9.029, 1.238, 9.727], [6.093, 7.583, 11.795], [1.542, 5.293, 11.578], [8.921, 2.497, 23.467], [0.492, 7.841, 19.028], [9.651, 0.805, 19.141], [3.602, 5.577, 17.709], [7.84, 2.043, 19.215], [8.891, 4.248, 21.513], [3.884, 6.1, 15.326], [6.35, 5.197, 15.275], [1.237, 9.483, 23.541], [2.267, 8.778, 19.64], [10.554, 6.051, 19.804], [3.815, 8.258, 13.897], [5.046, 5.985, 21.997], [8.925, 9.49, 23.477], [8.888, 0.737, 21.521], [8.997, 7.806, 18.195], [6.166, 4.239, 21.701], [3.676, 2.49, 23.479], [8.894, 7.748, 21.511], [10.281, 2.588, 19.938], [0.921, 7.742, 21.712], [10.353, 4.238, 18.646], [5.425, 2.617, 20.003], [10.618, 5.335, 16.885], [3.677, 9.481, 23.467], [7.635, 7.739, 23.093], [5.532, 4.016, 17.962], [10.301, 5.994, 21.998], [2.545, 3.872, 15.961], [5.396, 4.442, 10.451], [7.63, 4.243, 23.093], [3.642, 7.719, 21.519], [7.662, 7.687, 19.712], [6.344, 0.752, 19.493], [10.301, 9.488, 22.01], [3.636, 0.742, 21.522], [3.637, 4.23, 21.513], [3.675, 5.976, 23.473], [10.302, 2.491, 22.005], [1.235, 2.492, 23.535], [1.232, 5.991, 23.531], [7.633, 0.741, 23.101], [1.912, 5.953, 16.236], [7.719, 9.848, 19.421], [0.914, 4.241, 21.715], [2.386, 0.737, 23.11], [6.486, 9.486, 23.525], [0.915, 0.738, 21.727], [3.798, 4.108, 19.235], [7.658, 9.19, 17.084], [6.48, 5.99, 23.522], [3.231, 0.258, 12.576], [8.922, 5.998, 23.464], [7.016, 3.981, 19.358], [4.647, 4.42, 16.093], [9.25, 10.508, 17.33], [6.215, 8.003, 18.3], [2.385, 7.733, 23.104], [1.934, 2.252, 17.254], [10.257, 9.506, 19.946], [5.045, 2.49, 22.003], [8.413, 4.462, 18.059], [6.483, 2.496, 23.526], [1.814, 7.422, 17.622], [7.421, 7.727, 15.805], [5.053, 9.485, 22.0], [2.861, 10.695, 19.518], [6.161, 0.74, 21.716], [8.931, 5.134, 13.914], [2.385, 4.237, 23.102], [6.167, 7.735, 21.702], [4.636, 5.878, 19.943], [1.196, 0.7, 18.539], [5.417, 7.101, 14.124], [1.447, 1.312, 15.416], [4.009, 1.811, 16.385], [1.709, 8.767, 13.47], [3.152, 2.007, 14.093], [6.438, 9.265, 13.429], [1.311, 7.169, 14.807], [7.301, 5.85, 19.991], [5.401, 10.068, 11.084], [8.029, 9.473, 11.42], [3.374, 2.03, 18.832], [5.047, 10.19, 15.331], [6.827, 5.375, 12.209], [1.874, 3.948, 18.609], [9.584, 1.419, 15.603], [6.071, 10.869, 17.537], [4.007, 7.633, 18.761], [4.706, 3.462, 14.292], [9.222, 5.595, 11.977], [4.853, 9.79, 19.928], [7.002, 3.443, 13.617], [8.476, 5.614, 16.047]]}, "run_times": ["melt and quench of 2 cells with the learned potential PET-MAD, 64 runs (167 atoms): 2,707 to 6,148 s each on 4 vCPUs (AMD EPYC, Intel Xeon).", "r²SCAN relaxation in VASP, 127 runs (167 atoms): 1,610 to 22,745 s each on 16 vCPUs (AMD EPYC, Intel Xeon).", "HSE06 single point in VASP, 4 runs (167 atoms): 1,684 to 2,945 s each on 16 vCPUs (AMD EPYC, Intel Xeon).", "r²SCAN relaxation in VASP, with no result as it passed its time limit: 24,004 s on 16 vCPUs (Intel Xeon)."]}